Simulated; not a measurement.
{"title": "Selective deposition: Mo(CO)₆ [hexacarbonylmolybdenum] on a layer of the inhibitor benzotriazole on amorphous Al₂O₃ with 7.2 OH per nm²", "layer": {"each_molecule_binds_by": "benzotriazole + OH* → C₆H₄N₃* + H₂O", "molecules_in_the_full_cell": 4, "molecules_per_nm2": 3.6, "note": "The layer is taken as given here, whether or not it would form and last at a process's temperature. Its groups differ in their H atoms, and by their shortest bonds the cell has 3 C₆H₄N₃ and 1 C₆H₅N₃."}, "notation": "A star marks what is bound to the surface, and an inhibitor's group is written as its formula in square brackets.", "series": [{"series": "Selective deposition: Mo(CO)₆ [hexacarbonylmolybdenum] on a layer of benzotriazole on each surface", "what_changes": "the surface"}, {"series": "Selective deposition: each precursor on a layer of benzotriazole on amorphous Al₂O₃ with 7.2 OH per nm²", "what_changes": "the precursor"}, {"series": "Selective deposition: Mo(CO)₆ [hexacarbonylmolybdenum] on a layer of each inhibitor on amorphous Al₂O₃ with 7.2 OH per nm²", "what_changes": "the inhibitor"}], "method": {"slab": "The slab was cut from a glass that the learned potential PET-MAD-S 1.6 quenched from the melt, and that r²SCAN+rVV10 relaxed to zero stress. Its lower part is held, and carries three split water molecules. That potential placed the water, and annealed the slab, and r²SCAN+rVV10 then chose among several forms. Learned potentials proposed the layer's packing. For this record DFT relaxed all but the 52 held atoms of the slab's 155 (Al₃₆C₂₄H₂₆N₁₂O₅₇), in a periodic cell of 10.36 by 10.70 Å at 90° (1.11 nm²) that is 32.5 Å high. Those atoms and that height are the full layer's.", "dft": "Plane-wave PAW DFT, with a cutoff of 540 eV (around which the plane waves fade out), the Γ point alone, Gaussian smearing of 0.01 eV and a dipole correction. Each gas is one molecule in a box, at the same cutoff. Structures were converged on r²SCAN+rVV10's own forces, to 0.05 eV/Å, or at worst 0.1, unless a doubt says otherwise, by our optimiser, in which a learned potential only chooses the next point. Each energy is then a single point with a search for lower electronic states, magnetic ones included. The values in HSE06-D3(BJ), optB88-vdW, rev-vdW-DF2 and ωB97M-V are such single points on r²SCAN+rVV10's structures, and not those methods' own minima or saddles.", "search": "The structures were proposed by the potential PET-MAD (PET-MAD-S 1.6, learned from r²SCAN without spin), with D3(BJ) added. For binding, the whole precursor was dropped on the layer from up to 32 starts, and the lowest were briefly annealed with the layer. A reaction's own start counts as bound too, unless the potential's way in to it has a hump that would hinder it. A lower start behind such a hump is noted, or listed as a reaction if it binds by over 1.8 eV. Each search's energies count from the lowest, in DFT, of a few forms of the layer alone, among them any lower one that it had itself made. These reactions were searched, unless a note says otherwise: up to three sorts with the face itself, at the roomiest places that the layer leaves, and the likeliest of a few sorts of attack on the inhibitor. For each, the precursor was lowered into the layer from up to 32 starts, held with its bonds half made, and annealed. The lowest structures were climbed to saddles, or scanned along those bonds. Where the top was low, the precursor was also drawn back out by stages, to look for a higher point on its way in. DFT then converged the best path's top and its products, but didn't follow the path between them. A saddle has a negative curvature in DFT along the reacting bonds, and may have soft unstable motions besides. Where none was reached, the top is a structure that springs held, without the springs' energy, which can lie above or below the true saddle. Where the way in has a top too, the values are for the one whose free energy at 500 K is estimated to be higher, and each rate takes whichever is higher by its own method and temperature. One search or more was repeated with springs that keep the face's reacting atoms or the attacked inhibitor in place, as its first path had strayed. That can also bar a real path, such as one that pulls an atom out of the face. A second learned potential also annealed some of the best structures, and its structure is used where DFT found that clearly lower. A lower pose or path, or another reaction altogether, may exist.", "warnings": "The optimiser's points go through the program's interface for dynamics, which can warn of a trajectory's energy whenever the search jumps to an unrelated structure. A real change of electronic state at a given structure shows against its single point, and is then listed as a doubt.", "states": "All of these are r²SCAN+rVV10's, unless a key names another method. An atom's number is its place in the cell, and a bonded neighbour is any atom within about 1.3 times the sum of the covalent radii, which at a saddle can be a mere contact. Energies count from the surface before the step, with any arriving gas far away. A slab's gap and edges are those of the whole thin slab at its k-points, surface states and underside included, so they aren't the material's own. The dipole is the whole cell's, and is positive where its positive end is on top. The room above a site is the mean distance to the inhibitors' nearest heavy atom from points 1.5, 3 and 4.5 Å above it, each counted up to 6 Å. Positions are those of the precursor and the atoms that hold it, with the vacuum along +z.", "rates": "Rates are by transition-state theory, from each named method's energies on r²SCAN+rVV10's structures, with a value for each temperature. The spread is the range of the methods' logarithms. rev-vdW-DF2 and optB88-vdW are close kin, so their agreement shows little. Gases are ideal, with their translation, rigid rotation, symmetry number and spin. Calculated vibrations are r²SCAN+rVV10's harmonic ones, of the whole molecule and of the surface's light atoms that it engages. A small imaginary one counts as real, and any under 50 cm⁻¹ is raised to that. Estimated vibrations come from a rule of ours, which turns a gas's rigid motions into soft vibrations and is fitted to calculated ones, so their prefactors are only typical ones. On 919 calculated states, most of them outside that fit, it misses the free energy's thermal part by 12% on average (about 13-fold in a rate at 280 °C), and by far more with bulky ligands, so it's shifted to match a like calculated state where there is one. For a bulky precursor that is bonded or reacting on an insulator's layer, that shift instead comes from fits of ours to how tightly its structure is held, made on about 4,000 calculated states. With each face left out in turn, they miss those states' thermal part by 5% on average (about threefold in a rate at 250 °C). They're less sure in the most crowded states, and at a top that is no saddle. Every site is taken to cover 0.2 nm², to match the calculated one, to ignore its neighbours and to trap each molecule that strikes it while it's empty. Desorption follows from that by detailed balance. “At once” marks a constant over kT/h, about 10¹³ s⁻¹, where this theory fails and no spread is given. A reaction's rate is how fast an unreacted site is converted for good, if that were its only reaction. A product can fall back until its by-product leaves, or until a further step uses it up, which is assumed to take a second. Only the time that a site spends unreacted is counted, so a rate can exceed that step's. The rate includes the wait for a molecule, so it can't exceed the collisions, and methods that all reach that limit may still differ on the barrier. Tunnelling, other conformers and a weakly bound molecule's free gliding are left out, so the spread isn't the whole error. These are single steps on an ideal face, and not rates of growth."}, "known_errors": ["This method's transition states missed our check against measurements: r²SCAN+rVV10 put 18 of 19, mostly of small molecules on silicon and metals, lower against the gas than experiments do, and was off by 0.38 eV on average (76% of their mean size, or 3.7 decades in a rate at 250 °C), and rev-vdW-DF2 by 0.30 eV (59%). A second check judged r²SCAN+rVV10's mean errors by pass marks that we fixed beforehand. Its measurements are mostly of small molecules, and its desorptions mostly of weakly bound ones, near 200 K. The 55 free-energy barriers to desorption from metals were 22% off, mostly too high, which passes, but is no better than guessing one value for all (rev-vdW-DF2 was 30% off, mostly too low, and misses). Without Au and Ag r²SCAN+rVV10's error is 32%, which would miss. The 31 on bare oxides and graphite were 18% off, which passes (rev-vdW-DF2 was 29% off, and misses). The 20 prefactors of desorption were 1.5 decades off, mostly too high, which only just passes, but is no better than guessing one value for all. The 16 free-energy barriers to a first reaction on metals were 26% off, mostly too low, which misses (rev-vdW-DF2 was 26% off, mostly too low, and misses). The 14 free-energy barriers to a layer's decomposition on metals were 51% off, mostly too high, which misses, and is no better than guessing one value for all (rev-vdW-DF2 was 50% off, and misses). The worst was four times too high, in a perfect layer that left its fragments no free site, and 3 more layers gave no value. The 10 chances that a precursor reacts at a collision were 4.2 decades off, too high in 8, which misses, and is no better than guessing one value for all (rev-vdW-DF2 was 4.0 decades off, too high in 8, and misses). About half of those references are our estimates from the dose that saturates a face, whereas the calculation is for its best site. The 12 chances that H₂ or CH₄ reacts at a collision with a metal were 1.6 decades off, too high in 12, which passes (rev-vdW-DF2 was 1.0 decades off, too high in 10, and passes). The 43 full layers' densities were 27% off, which misses. On metals the outcome was right for 42 of 43 molecules that react on heating, and 18 of 27 that leave whole, which misses. Another 5 of its slowest cases hadn't ended. No rate was checked for a precursor of Mo, Ru or Hf, on a native oxide, or for any precursor on a layer.", "The layer is one packing in a small periodic cell, on an ideal slab, and a missing molecule repeats in every cell. A real layer has a range of gaps, and boundaries and dirt, and can spread aside to make room. A co-reactant can also change it, as by hydrolysing a silane's remaining ligands. So these numbers don't say whether a real film grows. No barrier in a layer has been checked against a measurement.", "Forty cases on layers were searched again, from another seed and with twice the effort. In r²SCAN+rVV10, 76 bound states moved by 0.06 eV on average (5% of the binding), and three were lower by 0.2 to 0.9 eV. 126 reactions' tops moved by 0.15 eV (13% of their mean distance from the gas's level): 12 were lower by 0.2 to 1.3 eV, and 14 higher by 0.2 to 1.0. So the fastest rate at 250 °C moved over a hundredfold on 17 of 75 faces. Both searches share their potentials and their rules for sites, and can miss the same path.", "Outside the rates, energies are electronic ones, extrapolated to no smearing, with no zero-point, thermal or entropy terms and no spin–orbit coupling. They hold for this slab and coverage, and the slab's size wasn't varied for this case.", "These are calculated steps on ideal slabs, and no forecast of whether or where a film grows, even where the methods agree. A rule that we built on such steps called 22 of 50 published cases of selective deposition rightly (44%), where always saying “no selectivity” gets 25.", "The Al₂O₃ slab isn't in its lowest form. The values here count from the slab as it was prepared, unless they say otherwise."], "doubts": ["This is one patch of 1.1 nm² of one glass, whose sites differ from each other and from other patches'."], "on_the_full_layer": {"the_layer_alone": {"room_above_the_roomiest_site_Å": 2.4, "gap_eV": {"r²SCAN+rVV10": 3.05, "HSE06-D3(BJ)": 3.82}, "band_edges_from_the_vacuum_eV": {"r²SCAN+rVV10": {"highest_filled": -5.45, "lowest_empty": -2.4}, "HSE06-D3(BJ)": {"highest_filled": -5.83, "lowest_empty": -2.01}}, "dipole_e_Å": 0.1}, "binding": {"value": {"quantity": "adsorption energy of the whole precursor, which is negative where it binds", "eV": {"r²SCAN+rVV10": -0.61, "HSE06-D3(BJ)": -0.64, "optB88-vdW": -0.76, "rev-vdW-DF2": -0.48, "ωB97M-V": -0.67}, "agreement": "The slab's 5 methods with dispersion agree on the sign, and span 0.28 eV, or 46% of r²SCAN+rVV10's value."}, "held_by": "no bond or hydrogen bond, going by distances", "shortest_distances_Å": {"its C to an inhibitor's H": 2.75}, "height_of_its_Mo_above_the_undisturbed_layer's_highest_heavy_atom_Å": 1.8, "bader_charge_of_the_bound_molecule_e": -0.04}, "reactions": [{"sort": "loss of its CO to the gas", "equation": "Mo(CO)₆ → Mo(CO)₅* + CO"}, {"sort": "an attack at a lone pair of the inhibitor's N", "equation": "[C₆H₄N₃]* + Mo(CO)₆ → [C₆H₄N₃]Mo(CO)₅* + CO", "outcome": "DFT converged a saddle, which in the learned potential leads from the whole precursor to the products. On the way in between the inhibitors, the potential found no hump that lay above both its own top of the reaction and a level 1.1 eV under the gas.", "values": [{"quantity": "energy of the saddle, from the layer and the gas apart", "eV": {"r²SCAN+rVV10": 1.13, "HSE06-D3(BJ)": 1.19, "optB88-vdW": 0.94, "rev-vdW-DF2": 1.33, "ωB97M-V": 0.94}, "agreement": "The slab's 5 methods with dispersion agree on the sign, and span 0.39 eV, or 35% of r²SCAN+rVV10's value."}, {"quantity": "barrier, from the bound precursor to the saddle", "eV": {"r²SCAN+rVV10": 1.73, "HSE06-D3(BJ)": 1.83, "optB88-vdW": 1.69, "rev-vdW-DF2": 1.82, "ωB97M-V": 1.61}, "agreement": "The slab's 5 methods with dispersion span 0.22 eV, or 13% of r²SCAN+rVV10's value."}, {"quantity": "reaction energy with all the products on the surface, from the layer and the gas apart", "eV": {"r²SCAN+rVV10": 0.24, "HSE06-D3(BJ)": 0.31, "optB88-vdW": 0.04, "rev-vdW-DF2": 0.48, "ωB97M-V": -0.05}, "agreement": "The slab's 5 methods with dispersion disagree on the sign, and span 0.53 eV, or 221% of r²SCAN+rVV10's value."}, {"quantity": "reaction energy with its last product in the gas, from the layer and the gas apart", "eV": {"r²SCAN+rVV10": 0.43, "HSE06-D3(BJ)": 0.51, "optB88-vdW": 0.29, "rev-vdW-DF2": 0.65, "ωB97M-V": 0.16}, "agreement": "The slab's 5 methods with dispersion agree on the sign, and span 0.49 eV, or 114% of r²SCAN+rVV10's value."}], "states": [{"state": "the reaction's top", "energy_eV": 1.13, "lengths_Å": {"Mo156–N108": 2.91, "Mo156–C157": 2.89}, "height_of_its_Mo_above_the_undisturbed_layer's_highest_heavy_atom_Å": 0.3, "bonded_neighbours_Å": {"N108": "N109 1.31, C107 1.37", "Mo156": "C167 1.93, C161 2.03, C159 2.04, C165 2.05, C163 2.07", "C157": "O158 1.13"}, "bader_charges_e": {"N108": -0.66, "Mo156": 1.46, "C157": 1.12}, "gap_eV": {"r²SCAN+rVV10": 2.41, "HSE06-D3(BJ)": 3.12}, "dipole_e_Å": -0.59}, {"state": "the products on the surface", "energy_eV": 0.24, "lengths_Å": {"Mo156–N108": 2.31, "Mo156–C157": 6.61}, "height_of_its_Mo_above_the_undisturbed_layer's_highest_heavy_atom_Å": -0.5, "bonded_neighbours_Å": {"N108": "N109 1.32, C107 1.36, Mo156 2.31", "Mo156": "C167 1.97, C161 2.03, C165 2.03, C159 2.03, C163 2.05, N108 2.31", "C157": "O158 1.13"}, "bader_charges_e": {"N108": -0.74, "Mo156": 1.48, "C157": 1.19}, "gap_eV": {"r²SCAN+rVV10": 2.38, "HSE06-D3(BJ)": 3.08}, "dipole_e_Å": -0.58}, {"state": "the surface without what leaves", "energy_eV": 0.43, "lengths_Å": {"Mo156–N108": 2.3}, "height_of_its_Mo_above_the_undisturbed_layer's_highest_heavy_atom_Å": -0.5, "bonded_neighbours_Å": {"N108": "N109 1.32, C107 1.36, Mo156 2.30", "Mo156": "C167 1.97, C161 2.03, C165 2.03, C159 2.04, C163 2.06, N108 2.30"}, "bader_charges_e": {"N108": -0.74, "Mo156": 1.48}, "gap_eV": {"r²SCAN+rVV10": 2.41, "HSE06-D3(BJ)": 3.11}, "dipole_e_Å": -0.59}], "positions_Å": {"the reaction's top": "C107 2.55 7.71 19.20; N108 3.57 8.61 19.05; N109 3.71 8.83 17.77; Mo156 3.85 10.47 21.28; C157 4.52 7.75 22.00; O158 4.84 7.16 22.91; C159 5.64 11.05 20.49; O160 6.66 11.48 20.19; C161 4.90 10.21 23.00; O162 5.48 10.24 23.99; C163 2.82 10.99 19.56; O164 2.31 11.32 18.59; C165 2.08 10.07 22.23; O166 1.09 9.96 22.79; C167 3.72 12.26 21.97; O168 3.69 13.32 22.42"}}], "rates": {"celsius": [150, 250, 350], "gas_pressure_Pa": 10, "log10_collisions_with_a_site_per_second": [4.2, 4.2, 4.1], "the_whole_molecule": {"vibrations": "estimated", "entropy_of_adsorption_J_per_mol_K_at_250_C_and_1_bar": -162, "desorption": {"log10_prefactor_per_second_at_250_C": 16.4, "arrhenius_activation_energy_eV_at_250_C": {"r²SCAN+rVV10": 0.49, "rev-vdW-DF2": 0.37, "optB88-vdW": 0.64, "HSE06-D3(BJ)": 0.53, "ωB97M-V": 0.56}, "log10_rate_constant_per_second": {"r²SCAN+rVV10": [10.5, 11.7, 12.4], "rev-vdW-DF2": [12.0, 12.8, "at once"], "optB88-vdW": [8.7, 10.2, 11.2], "HSE06-D3(BJ)": [10.1, 11.3, 12.1], "ωB97M-V": [9.8, 11.1, 11.9], "spread": [3.3, 2.6, null]}}, "log10_share_of_sites_taken_if_it_did_not_react": {"r²SCAN+rVV10": [-6.3, -7.5, -8.3], "rev-vdW-DF2": [-7.8, -8.7, -9.3], "optB88-vdW": [-4.5, -6.1, -7.1], "HSE06-D3(BJ)": [-5.9, -7.2, -8.0], "ωB97M-V": [-5.6, -6.9, -7.8], "spread": [3.3, 2.6, 2.2]}}, "reactions": [{"equation": "Mo(CO)₆ → Mo(CO)₅* + CO"}, {"equation": "[C₆H₄N₃]* + Mo(CO)₆ → [C₆H₄N₃]Mo(CO)₅* + CO, where the inhibitor's group is in square brackets", "vibrations": "estimated", "over_its_transition_state_from_the_bound_molecule": {"log10_prefactor_per_second_at_250_C": 11.7, "arrhenius_activation_energy_eV_at_250_C": {"r²SCAN+rVV10": 1.72, "rev-vdW-DF2": 1.81, "optB88-vdW": 1.68, "HSE06-D3(BJ)": 1.82, "ωB97M-V": 1.6}, "log10_rate_constant_per_second": {"r²SCAN+rVV10": [-8.8, -4.9, -2.2], "rev-vdW-DF2": [-9.8, -5.7, -2.9], "optB88-vdW": [-8.3, -4.5, -1.9], "HSE06-D3(BJ)": [-10.0, -5.9, -3.0], "ωB97M-V": [-7.4, -3.7, -1.3], "spread": [2.6, 2.2, 1.7]}}, "log10_reverse_rate_constant_per_second": {"r²SCAN+rVV10": [2.0, 4.0, 5.3], "rev-vdW-DF2": [2.4, 4.3, 5.6], "optB88-vdW": [1.9, 3.9, 5.3], "HSE06-D3(BJ)": [2.1, 4.1, 5.4], "ωB97M-V": [0.7, 3.0, 4.5], "spread": [1.7, 1.3, 1.1]}, "desorption_of_its_by_product": {"log10_rate_constant_per_second": {"r²SCAN+rVV10": ["at once", "at once", "at once"], "rev-vdW-DF2": ["at once", "at once", "at once"], "optB88-vdW": [12.8, "at once", "at once"], "HSE06-D3(BJ)": ["at once", "at once", "at once"], "ωB97M-V": ["at once", "at once", "at once"]}}, "log10_chance_that_a_colliding_molecule_reacts_before_it_leaves": {"r²SCAN+rVV10": [-19.3, -16.6, -14.7], "rev-vdW-DF2": [-21.8, -18.6, -16.3], "optB88-vdW": [-17.1, -14.7, -13.1], "HSE06-D3(BJ)": [-20.1, -17.2, -15.1], "ωB97M-V": [-17.2, -14.8, -13.2], "spread": [4.7, 3.9, 3.2]}, "log10_rate_per_site_per_second_if_it_were_the_only_reaction": {"r²SCAN+rVV10": [-15.1, -12.4, -10.5], "rev-vdW-DF2": [-17.6, -14.4, -12.2], "optB88-vdW": [-12.9, -10.6, -9.0], "HSE06-D3(BJ)": [-15.9, -13.0, -11.0], "ωB97M-V": [-13.0, -10.7, -9.1], "spread": [4.7, 3.8, 3.2]}}]}}, "on_the_layer_with_one_molecule_missing": {"the_layer_alone": {"room_above_the_roomiest_site_Å": 3.3, "gap_eV": {"r²SCAN+rVV10": 3.42, "HSE06-D3(BJ)": 4.18}, "band_edges_from_the_vacuum_eV": {"r²SCAN+rVV10": {"highest_filled": -5.81, "lowest_empty": -2.39}, "HSE06-D3(BJ)": {"highest_filled": -6.21, "lowest_empty": -2.02}}, "dipole_e_Å": -0.21}, "binding": {"doubts": ["Some of these results are doubtful; see the notes after them."], "value": {"quantity": "adsorption energy of the whole precursor, which is negative where it binds", "eV": {"r²SCAN+rVV10": -0.83, "HSE06-D3(BJ)": -0.83, "optB88-vdW": -1.01, "rev-vdW-DF2": -0.64, "ωB97M-V": -0.88}, "agreement": "The slab's 5 methods with dispersion agree on the sign, and span 0.37 eV, or 45% of r²SCAN+rVV10's value."}, "held_by": "no bond or hydrogen bond, going by distances", "shortest_distances_Å": {"its C to the face's H": 2.52}, "height_of_its_Mo_above_the_undisturbed_layer's_highest_heavy_atom_Å": 0.0, "bader_charge_of_the_bound_molecule_e": -0.05, "changes_among_the_surface's_own_bonds": "O69–H104 parted", "notes_on_the_results": {"doubts": ["A proton of the surface has already moved in the bound state, from which no path was searched, so a barrier from it is an upper limit, and a rate that waits on it a lower one."]}}, "reactions": [{"sort": "loss of its CO to the gas", "equation": "Mo(CO)₆ → Mo(CO)₅* + CO", "outcome": "DFT converged a saddle, which in the learned potential leads from the whole precursor to the products. On the way in between the inhibitors, the potential found no hump that lay above both its own top of the reaction and a level 1.1 eV under the gas.", "values": [{"quantity": "energy of the saddle, from the layer and the gas apart", "eV": {"r²SCAN+rVV10": 0.65, "HSE06-D3(BJ)": 0.68, "optB88-vdW": 0.46, "rev-vdW-DF2": 0.93, "ωB97M-V": 0.44}, "agreement": "The slab's 5 methods with dispersion agree on the sign, and span 0.49 eV, or 75% of r²SCAN+rVV10's value."}, {"quantity": "barrier, from the bound precursor to the saddle", "eV": {"r²SCAN+rVV10": 1.48, "HSE06-D3(BJ)": 1.52, "optB88-vdW": 1.48, "rev-vdW-DF2": 1.57, "ωB97M-V": 1.32}, "agreement": "The slab's 5 methods with dispersion span 0.25 eV, or 17% of r²SCAN+rVV10's value."}, {"quantity": "reaction energy with all the products on the surface, from the layer and the gas apart", "eV": {"r²SCAN+rVV10": 0.62, "HSE06-D3(BJ)": 0.7, "optB88-vdW": 0.48, "rev-vdW-DF2": 0.96, "ωB97M-V": 0.41}, "agreement": "The slab's 5 methods with dispersion agree on the sign, and span 0.55 eV, or 89% of r²SCAN+rVV10's value."}, {"quantity": "reaction energy with its last product in the gas, from the layer and the gas apart", "eV": {"r²SCAN+rVV10": 0.68, "HSE06-D3(BJ)": 0.67, "optB88-vdW": 0.52, "rev-vdW-DF2": 0.88, "ωB97M-V": 0.51}, "agreement": "The slab's 5 methods with dispersion agree on the sign, and span 0.37 eV, or 54% of r²SCAN+rVV10's value."}], "states": [{"state": "the reaction's top", "energy_eV": 0.65, "lengths_Å": {"Mo145–O101": 2.86, "Mo145–C148": 3.38}, "height_of_its_Mo_above_the_undisturbed_layer's_highest_heavy_atom_Å": -0.8, "other_changes_among_the_surface's_own_bonds": "O69–H104 parted", "bonded_neighbours_Å": {"O101": "H102 0.97, Al84 1.80", "Mo145": "C154 1.93, C156 2.04, C150 2.04, C152 2.05, C146 2.06", "C148": "O149 1.13"}, "bader_charges_e": {"O101": -1.4, "Mo145": 1.41, "C148": 1.19}, "gap_eV": {"r²SCAN+rVV10": 2.65, "HSE06-D3(BJ)": 3.39}, "dipole_e_Å": -0.32}, {"state": "the products on the surface", "energy_eV": 0.62, "lengths_Å": {"Mo145–O101": 2.54, "Mo145–C148": 4.03}, "height_of_its_Mo_above_the_undisturbed_layer's_highest_heavy_atom_Å": -1.1, "other_changes_among_the_surface's_own_bonds": "O69–H104 parted", "bonded_neighbours_Å": {"O101": "H102 0.97, Al84 1.82, Mo145 2.54", "Mo145": "C154 1.94, C156 2.04, C152 2.04, C150 2.05, C146 2.06, O101 2.54", "C148": "O149 1.13"}, "bader_charges_e": {"O101": -1.4, "Mo145": 1.43, "C148": 1.2}, "gap_eV": {"r²SCAN+rVV10": 2.71, "HSE06-D3(BJ)": 3.44}, "dipole_e_Å": -0.36}, {"state": "the surface without what leaves", "energy_eV": 0.68, "lengths_Å": {"Mo145–O101": 2.48}, "height_of_its_Mo_above_the_undisturbed_layer's_highest_heavy_atom_Å": -1.2, "other_changes_among_the_surface's_own_bonds": "O69–H104 parted", "bonded_neighbours_Å": {"O101": "H102 0.97, Al84 1.82, Mo145 2.48", "Mo145": "C154 1.94, C156 2.04, C150 2.05, C152 2.05, C146 2.05, O101 2.48"}, "bader_charges_e": {"O101": -1.4, "Mo145": 1.44}, "gap_eV": {"r²SCAN+rVV10": 2.72, "HSE06-D3(BJ)": 3.44}, "dipole_e_Å": -0.35}]}, {"sort": "an attack at a lone pair of the inhibitor's N", "equation": "[C₆H₄N₃]* + Mo(CO)₆ → [C₆H₄N₃]Mo(CO)₅* + CO", "outcome": "DFT converged a saddle. On the way in between the inhibitors, the potential found no hump that lay above both its own top of the reaction and a level 1.1 eV under the gas.", "doubts": ["Some of these results are doubtful; see the notes after them."], "values": [{"quantity": "energy of the saddle, from the layer and the gas apart", "eV": {"r²SCAN+rVV10": 0.69, "HSE06-D3(BJ)": 0.75, "optB88-vdW": 0.52, "rev-vdW-DF2": 0.88, "ωB97M-V": 0.59}, "agreement": "The slab's 5 methods with dispersion agree on the sign, and span 0.36 eV, or 52% of r²SCAN+rVV10's value."}, {"quantity": "barrier, from the bound precursor to the saddle", "eV": {"r²SCAN+rVV10": 1.52, "HSE06-D3(BJ)": 1.58, "optB88-vdW": 1.53, "rev-vdW-DF2": 1.52, "ωB97M-V": 1.47}, "agreement": "The slab's 5 methods with dispersion span 0.11 eV, or 7% of r²SCAN+rVV10's value."}, {"quantity": "reaction energy with all the products on the surface, from the layer and the gas apart", "eV": {"r²SCAN+rVV10": -0.18, "HSE06-D3(BJ)": -0.2, "optB88-vdW": -0.4, "rev-vdW-DF2": -0.02, "ωB97M-V": -0.43}, "agreement": "The slab's 5 methods with dispersion agree on the sign, and span 0.41 eV, or 228% of r²SCAN+rVV10's value."}, {"quantity": "reaction energy with its last product in the gas, from the layer and the gas apart", "eV": {"r²SCAN+rVV10": 0.0, "HSE06-D3(BJ)": 0.0, "optB88-vdW": -0.16, "rev-vdW-DF2": 0.15, "ωB97M-V": -0.22}, "agreement": "The slab's 5 methods with dispersion disagree on the sign, and span 0.37 eV."}], "states": [{"state": "the reaction's top", "energy_eV": 0.69, "lengths_Å": {"Mo145–N110": 2.88, "Mo145–C146": 2.78}, "height_of_its_Mo_above_the_undisturbed_layer's_highest_heavy_atom_Å": 0.7, "bonded_neighbours_Å": {"N110": "N111 1.31, C109 1.37", "Mo145": "C156 1.93, C148 2.04, C152 2.05, C150 2.05, C154 2.05", "C146": "O147 1.13"}, "bader_charges_e": {"N110": -0.67, "Mo145": 1.46, "C146": 1.12}, "gap_eV": {"r²SCAN+rVV10": 2.49, "HSE06-D3(BJ)": 3.21}, "dipole_e_Å": -0.71}, {"state": "the products on the surface", "energy_eV": -0.18, "lengths_Å": {"Mo145–N110": 2.3, "Mo145–C146": 5.45}, "height_of_its_Mo_above_the_undisturbed_layer's_highest_heavy_atom_Å": 0.3, "bonded_neighbours_Å": {"N110": "N111 1.32, C109 1.37, Mo145 2.30", "Mo145": "C156 1.97, C154 2.03, C152 2.04, C150 2.04, C148 2.06, N110 2.30", "C146": "O147 1.13"}, "bader_charges_e": {"N110": -0.74, "Mo145": 1.48, "C146": 1.2}, "gap_eV": {"r²SCAN+rVV10": 2.57, "HSE06-D3(BJ)": 3.28}, "dipole_e_Å": -0.82}, {"state": "the surface without what leaves", "energy_eV": 0.0, "lengths_Å": {"Mo145–N110": 2.31}, "height_of_its_Mo_above_the_undisturbed_layer's_highest_heavy_atom_Å": 0.3, "bonded_neighbours_Å": {"N110": "N111 1.32, C109 1.37, Mo145 2.31", "Mo145": "C156 1.97, C154 2.03, C150 2.04, C152 2.04, C148 2.06, N110 2.31"}, "bader_charges_e": {"N110": -0.74, "Mo145": 1.48}, "gap_eV": {"r²SCAN+rVV10": 2.6, "HSE06-D3(BJ)": 3.32}, "dipole_e_Å": -0.83}], "positions_Å": {"the reaction's top": "C109 3.03 7.40 19.13; N110 4.04 8.30 18.92; N111 3.99 8.67 17.67; Mo145 6.05 8.66 20.95; C146 3.67 9.99 21.48; O147 3.30 10.78 22.21; C148 5.70 8.97 22.94; O149 5.66 9.09 24.08; C150 6.45 10.66 20.76; O151 6.73 11.77 20.77; C152 5.73 6.69 21.40; O153 5.64 5.61 21.76; C154 6.74 8.11 19.10; O155 7.19 7.66 18.15; C156 7.86 8.39 21.56; O157 8.95 8.22 21.90"}, "notes_on_the_results": {"doubts": ["Its saddle wasn't followed down to the reactants and the products."]}}], "rates": {"celsius": [150, 250, 350], "gas_pressure_Pa": 10, "log10_collisions_with_a_site_per_second": [4.2, 4.2, 4.1], "the_whole_molecule": {"vibrations": "estimated", "entropy_of_adsorption_J_per_mol_K_at_250_C_and_1_bar": -162, "desorption": {"log10_prefactor_per_second_at_250_C": 16.4, "arrhenius_activation_energy_eV_at_250_C": {"r²SCAN+rVV10": 0.61, "rev-vdW-DF2": 0.41, "optB88-vdW": 0.79, "HSE06-D3(BJ)": 0.61, "ωB97M-V": 0.66}, "log10_rate_constant_per_second": {"r²SCAN+rVV10": [9.2, 10.6, 11.5], "rev-vdW-DF2": [11.5, 12.4, 13.1], "optB88-vdW": [7.0, 8.8, 10.0], "HSE06-D3(BJ)": [9.1, 10.5, 11.5], "ωB97M-V": [8.6, 10.1, 11.1], "spread": [4.5, 3.6, 3.1]}}, "log10_share_of_sites_taken_if_it_did_not_react": {"r²SCAN+rVV10": [-5.0, -6.4, -7.4], "rev-vdW-DF2": [-7.3, -8.3, -8.9], "optB88-vdW": [-2.8, -4.7, -5.9], "HSE06-D3(BJ)": [-4.9, -6.4, -7.4], "ωB97M-V": [-4.4, -5.9, -7.0], "spread": [4.5, 3.6, 3.0]}}, "reactions": [{"equation": "Mo(CO)₆ → Mo(CO)₅* + CO", "vibrations": "calculated and estimated", "over_its_transition_state_from_the_bound_molecule": {"log10_prefactor_per_second_at_250_C": 11.9, "log10_rate_constant_per_second": {"r²SCAN+rVV10": [-4.8, -1.6, 0.6], "rev-vdW-DF2": [-5.8, -2.5, -0.2], "optB88-vdW": [-4.7, -1.5, 0.6], "HSE06-D3(BJ)": [-5.2, -1.9, 0.3], "ωB97M-V": [-2.8, 0.0, 1.9], "spread": [3.0, 2.5, 2.1]}}, "log10_rate_per_site_per_second_if_it_were_the_only_reaction": {"r²SCAN+rVV10": [-9.7, -8.0, -6.8], "rev-vdW-DF2": [-13.4, -10.8, -9.1], "optB88-vdW": [-7.7, -6.2, -5.3], "HSE06-D3(BJ)": [-10.3, -8.4, -7.1], "ωB97M-V": [-7.2, -5.9, -5.1], "spread": [6.2, 4.9, 4.0]}}, {"equation": "[C₆H₄N₃]* + Mo(CO)₆ → [C₆H₄N₃]Mo(CO)₅* + CO, where the inhibitor's group is in square brackets", "vibrations": "calculated and estimated", "over_its_transition_state_from_the_bound_molecule": {"log10_prefactor_per_second_at_250_C": 12.4, "arrhenius_activation_energy_eV_at_250_C": {"r²SCAN+rVV10": 1.39, "rev-vdW-DF2": 1.39, "optB88-vdW": 1.41, "HSE06-D3(BJ)": 1.45, "ωB97M-V": 1.34}, "log10_rate_constant_per_second": {"r²SCAN+rVV10": [-4.2, -1.1, 1.1], "rev-vdW-DF2": [-4.2, -1.0, 1.1], "optB88-vdW": [-4.4, -1.2, 1.0], "HSE06-D3(BJ)": [-4.9, -1.6, 0.6], "ωB97M-V": [-3.6, -0.6, 1.5], "spread": [1.3, 1.0, 0.9]}}, "log10_reverse_rate_constant_per_second": {"r²SCAN+rVV10": [2.2, 4.1, 5.4], "rev-vdW-DF2": [1.9, 3.9, 5.2], "optB88-vdW": [1.5, 3.6, 4.9], "HSE06-D3(BJ)": [1.4, 3.4, 4.8], "ωB97M-V": [0.5, 2.7, 4.2], "spread": [1.7, 1.4, 1.2]}, "desorption_of_its_by_product": {"log10_rate_constant_per_second": {"r²SCAN+rVV10": ["at once", "at once", "at once"], "rev-vdW-DF2": ["at once", "at once", "at once"], "optB88-vdW": [12.4, 12.9, "at once"], "HSE06-D3(BJ)": ["at once", "at once", "at once"], "ωB97M-V": [12.8, "at once", "at once"]}}, "log10_chance_that_a_colliding_molecule_reacts_before_it_leaves": {"r²SCAN+rVV10": [-13.4, -11.6, -10.4], "rev-vdW-DF2": [-15.7, -13.5, -11.9], "optB88-vdW": [-11.4, -10.0, -9.1], "HSE06-D3(BJ)": [-14.1, -12.2, -10.8], "ωB97M-V": [-12.2, -10.7, -9.6], "spread": [4.3, 3.5, 2.8]}, "log10_rate_per_site_per_second_if_it_were_the_only_reaction": {"r²SCAN+rVV10": [-9.2, -7.5, -6.3], "rev-vdW-DF2": [-11.5, -9.3, -7.8], "optB88-vdW": [-7.2, -5.9, -4.9], "HSE06-D3(BJ)": [-9.9, -8.0, -6.7], "ωB97M-V": [-8.0, -6.5, -5.5], "spread": [4.3, 3.4, 2.9]}}]}}, "run_times": ["annealing of the layer with the learned potential PET-MAD and D3(BJ), 2 runs (144 to 155 atoms): 527 to 533 s each on 16 vCPUs (AMD EPYC).", "search for the precursor's poses on the layer with the learned potential PET-MAD and D3(BJ), 2 runs (157 to 168 atoms): 873 to 980 s each on 16 vCPUs (Intel Xeon).", "search for the precursor's reaction in the layer with the learned potential PET-MAD and D3(BJ), 5 runs (157 to 168 atoms): 1,634 to 2,903 s each on 16 vCPUs (AMD EPYC, Intel Xeon).", "r²SCAN+rVV10 relaxation of a molecule in the DFT code, with the learned potential PET-MAD choosing the steps, 2 runs (2 to 13 atoms): 14 to 85 s each on 8 vCPUs (AMD EPYC).", "r²SCAN+rVV10 single point of a molecule in the DFT code, with a search for lower electronic states, 2 runs (2 to 13 atoms): 18 to 46 s each on 8 vCPUs (AMD EPYC).", "r²SCAN+rVV10 relaxation, with the learned potential PET-MAD choosing the steps, 16 runs (144 to 168 atoms): 18 to 207 s each on 16 vCPUs (AMD EPYC, Intel Xeon).", "anneals by molecular dynamics, and relaxations with a learned potential, and not DFT, 5 runs (157 to 168 atoms): 63 to 212 s each on one shared H100.", "r²SCAN+rVV10 single point, with a search for lower electronic states, 16 runs (144 to 168 atoms): 76 to 823 s each on 16 vCPUs (AMD EPYC, Intel Xeon).", "r²SCAN+rVV10 held relaxation, with the learned potential PET-MAD choosing the steps (168 atoms): 198 s on 16 vCPUs (Intel Xeon).", "r²SCAN+rVV10 search for a saddle in the DFT code, with the learned potential PET-MAD choosing the steps, 5 runs (157 to 168 atoms): 195 to 1,408 s each on 16 vCPUs (AMD EPYC, Intel Xeon).", "rev-vdW-DF2 single point, with a search for lower electronic states, 4 runs (144 to 155 atoms): 37 to 172 s each on 16 vCPUs (AMD EPYC, Intel Xeon).", "optB88-vdW single point, with a search for lower electronic states, 4 runs (144 to 155 atoms): 53 to 146 s each on 16 vCPUs (AMD EPYC, Intel Xeon).", "HSE06-D3(BJ) single point, with a search for lower electronic states, 4 runs (144 to 155 atoms): 152 to 421 s each on 16 vCPUs (AMD EPYC, Intel Xeon).", "ωB97M-V single point, with a search for lower electronic states, 4 runs (144 to 155 atoms): 489 to 1,196 s each on 16 vCPUs (AMD EPYC, Intel Xeon).", "rev-vdW-DF2 single point of a molecule in the DFT code, with a search for lower electronic states, 2 runs (2 to 13 atoms): 12 to 25 s each on 8 vCPUs (AMD EPYC).", "optB88-vdW single point of a molecule in the DFT code, with a search for lower electronic states, 2 runs (2 to 13 atoms): 10 to 25 s each on 8 vCPUs (AMD EPYC).", "HSE06-D3(BJ) single point of a molecule in the DFT code, with a search for lower electronic states (13 atoms): 9 s on one H200.", "ωB97M-V single point of a molecule in the DFT code, with a search for lower electronic states (13 atoms): 17 s on one H200.", "HSE06-D3(BJ) single point of a molecule in the DFT code, with a search for lower electronic states (2 atoms): 11 s on 8 vCPUs (AMD EPYC).", "ωB97M-V single point of a molecule in the DFT code, with a search for lower electronic states (2 atoms): 28 s on 8 vCPUs (AMD EPYC).", "rev-vdW-DF2 single points on 5 structures in the DFT code, with a search for lower electronic states (168 atoms): 242 s on 16 vCPUs (AMD EPYC).", "optB88-vdW single points on 5 structures in the DFT code, with a search for lower electronic states (168 atoms): 608 s on 16 vCPUs (Intel Xeon).", "HSE06-D3(BJ) single points on 5 structures in the DFT code, with a search for lower electronic states (168 atoms): 4,425 s on 16 vCPUs (Intel Xeon).", "ωB97M-V single points on 5 structures in the DFT code, with a search for lower electronic states (168 atoms): 9,714 s on 16 vCPUs (Intel Xeon).", "rev-vdW-DF2 single points on 7 structures in the DFT code, with a search for lower electronic states (157 atoms): 285 s on 16 vCPUs (AMD EPYC).", "optB88-vdW single points on 7 structures in the DFT code, with a search for lower electronic states (157 atoms): 552 s on 16 vCPUs (Intel Xeon).", "HSE06-D3(BJ) single points on 7 structures in the DFT code, with a search for lower electronic states (157 atoms): 2,810 s on 16 vCPUs (Intel Xeon).", "ωB97M-V single points on 7 structures in the DFT code, with a search for lower electronic states (157 atoms): 7,553 s on 16 vCPUs (Intel Xeon).", "r²SCAN+rVV10 force constants by finite differences in the DFT code, 4 runs (144 to 157 atoms): 514 to 1,955 s each on 16 vCPUs (AMD EPYC, Intel Xeon).", "r²SCAN+rVV10 force constants by finite differences in the DFT code (13 atoms): 432 s on 8 vCPUs (AMD EPYC)."]}